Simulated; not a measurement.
{"formula": "Si3P4", "space_group": "P-43m", "property": "point defect", "of": {"defect": "P vacancy"}, "method": {"name": "HSE06 supercell at one k-point, with the atoms held where r²SCAN left them after a search in PBEsol, and corrected for its size", "program": "VASP 6.6.1, with our DFT code for the band gap and the permittivities, and pydefect 0.10.1 for the correction", "known_error": "Seven anion vacancies' levels were 0.5 eV from measured ones on average."}, "caution": "Some of these results are doubtful; see the notes after them.", "values": {"host_band_gap_eV": 1.02, "stable_charges": [1, 0, -1], "transition_levels": [{"charges": "+1/0", "above_valence_band_eV": 0.36, "below_conduction_band_eV": 0.66}, {"charges": "0/-1", "above_valence_band_eV": 0.66, "below_conduction_band_eV": 0.36}]}, "structure": {"cell": {"a": 5.083}, "sites": [["Si", "3c", 0, 0.5, 0.5], ["P", "4e", 0.2274, 0.2274, 0.2274]], "relaxed_in": "r²SCAN", "starting_structure": "a calculated one from the Alexandria database"}, "ground_state": {"method": "r²SCAN", "program": "our DFT code", "energy_above_hull_meV_per_atom": 31, "magnetic_order": "none"}, "notes_on_the_results": {"notes": ["Charges from +3 to −1 were calculated, in a supercell of 56 atoms whose images lie 10.2 Å apart. There, at one mean-value k-point, away from Γ, VASP relaxed 13 defect structures with PBEsol, and then, with r²SCAN, the best at each charge that the defect held. A relaxation stops, often at its first step in the second functional, once it is predicted to gain under 4 meV more in the first or 8 meV in the second, and that gain is counted. One that runs out of steps may have up to 50 meV left. The size correction (after Kumagai and Oba) uses a static permittivity of 13.1.", "VASP then ran HSE06 on four of the defect's structures and on the perfect cell, with the atoms held. Those are the states that were stable in r²SCAN or might become so, and the hybrid hasn't tested any other charge. The valence-band top is the perfect cell's highest level, moved by r²SCAN's step from its k-point to the true top, and the gap of 1.0 eV is HSE06's by our DFT code.", "As the Fermi level rises through the gap, the defect's charge goes from +1 to 0, then −1. (+1/0) lies 0.36 eV above the valence-band top and 0.66 eV below the conduction-band bottom. (0/−1) lies 0.66 eV above the valence-band top and 0.36 eV below the conduction-band bottom.", "Counting from the valence-band top, the study from r²SCAN's energies, in the same gap, has (+1/0) at 0.41 eV; (0/−1) at 0.72 eV.", "At a charge of +1, its 3 nearest Si (at first 2.27 Å away) move by up to 0.3 Å inwards. At a charge of 0, with one unpaired electron and 39% of the atoms' spin on one Si, its 3 nearest Si (at first 2.27 Å away) move about 0.15 Å inwards. At a charge of −1, its 3 nearest Si (at first 2.27 Å away) move by 0.1 to 0.7 Å inwards.", "Not every starting structure settled in the search for a distortion that traps an electron at a charge of +1, so a lower state at a charge of 0 may have been missed.", "The remaining notes are on the crystal's structure and ground state.", "At its size, the gap in r²SCAN is typically 20 to 40% too narrow, by our tests, and can be under half the real one."]}, "run_times": {"this_property": ["Our DFT code, r²SCAN single point (7 atoms, 5×5×5 k-mesh): 3 s on 4 vCPUs (Intel Xeon 6975P-C).", "Our DFT code, HSE06 single point with band energies (7 atoms, 108 k-points, bands at 2 k-points): 15 s on 16 vCPUs (AMD EPYC).", "Our DFT code, r²SCAN single point with band energies (7 atoms, 128 k-points, bands at 4 k-points): 4 s on 4 vCPUs (AMD EPYC).", "Our DFT code, r²SCAN DFPT Γ-point phonons, permittivity and Born charges with their ground state (7 atoms, 500 k-points, 14×14×14 k-mesh for the density and further k-points of its own for the field's response): 45 s on 16 vCPUs (AMD EPYC).", "pydefect, finite-size charge corrections, 17 runs: 1 to 3 s each on 4 vCPUs, summing to 46 s.", "Its runs, timed or not, include those on the perfect crystal, and the semilocal search for the defect's structures."]}}